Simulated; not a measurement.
{"formula": "KCN", "space_group": "Pmmn", "property": "the cohesive energy, and the share of it that comes from correlation", "method": {"name": "AFQMC on cohesion, starting from the crystal as relaxed in r²SCAN", "program": "Our DFT code; VASP 6.6.1", "as_run": ["Our DFT code calculated the energy by auxiliary-field quantum Monte Carlo (AFQMC) for the structure that r²SCAN relaxed, in a supercell of 12 atoms at one k-point, with a basis made from PBEsol's orbitals. VASP carried it to the infinite crystal by the random-phase approximation (RPA) on Hartree–Fock orbitals."], "by_quantity": ["cohesive energy: AFQMC"], "in_general": "Auxiliary-field quantum Monte Carlo (AFQMC), without a constraint, in a supercell of up to 168 electrons, carried to the infinite crystal by Hartree–Fock and the random-phase approximation (RPA). It leaves out vibrations and spin–orbit coupling. Our DFT code does the random walk, with harder atomic datasets than a ground state's, at their own cutoff. VASP gives Hartree–Fock and the RPA. Our own scripts choose the supercells, extrapolate in the basis and the k-mesh, and add the parts.", "caveats": ["The error is judged from tests against measurements, the walk's noise and the supercell's shape.", "At room temperature it is cubic, with its CN ions oriented at random. This is the ordered orthorhombic form that it takes when cold."]}, "notes": ["Our DFT code calculated the energy by auxiliary-field quantum Monte Carlo (AFQMC) for the structure that r²SCAN relaxed, in a supercell of 12 atoms at one k-point, with a basis made from PBEsol's orbitals. VASP carried it to the infinite crystal by the random-phase approximation (RPA) on Hartree–Fock orbitals.", "The error is judged from tests against measurements, the walk's noise and the supercell's shape. Much of it cancels between two forms of one formula, whose corrections have differed by about 0.02 eV per atom in our runs. The walk had 208 orbitals, and was carried to a complete basis by walking with more for each electron in a cell of 6 atoms."], "caution": "Some of these results are doubtful; see the notes after them.", "values": {"cohesive_energy_by_AFQMC_in_eV_per_atom": 4.83, "correction_by_AFQMC_to_the_cohesive_energy_in_eV_per_atom": 0.04, "share_of_the_cohesive_energy_that_comes_from_correlation_in_%": 35}, "structure": {"origin_choice": 2, "cell": {"a": 4.203, "b": 6.08, "c": 5.298}, "sites": [["K", "2a", 0.25, 0.25, 0.2239], ["C", "2b", 0.25, 0.75, 0.3604], ["N", "2b", 0.25, 0.75, 0.1397]], "relaxed_in": "r²SCAN", "starting_structure": "a calculated one from the Materials Cloud three-dimensional crystals database, as copied in the data set Massive Atomic Diversity"}, "notes_on_the_results": {"notes": ["Cohesive energy by AFQMC: 4.83 ± 0.06 eV per atom, from free atoms that are calculated in the same way, without zero-point motion.", "r²SCAN itself gives 4.79 eV per atom, so the correction by AFQMC is 0.04 ± 0.06.", "That correction is no more than its error, so it doesn't settle whether the two methods disagree.", "On the same structure, Hartree–Fock gives 3.16 eV per atom, and with the RPA's correlation on its orbitals it gives 4.48. The walk adds 0.35 to that, since the RPA overstates the free atoms' correlation more than the crystal's. So correlation gives 35 ± 1% of the cohesive energy."], "on_the_method": {"uncertainty_of_the_calculation": {"cohesive energy": "0.06 eV per atom"}}}, "run_times": {"this_calculation": ["Our DFT code, PBEsol ground state (6 atoms, 18 k-points): 2 s on 4 vCPUs (AMD EPYC).", "Our DFT code, free-projection AFQMC energy with its PBEsol orbitals, 2 runs (1 k-point): 7.2 min (12 atoms, 64 correlated electrons, 208 orbitals, statistical error of 0.9 meV per atom) and 21 min (6 atoms, 32 correlated electrons, 368 orbitals, statistical error of 1.2 meV per atom) on 32 vCPUs (AMD EPYC).", "Our DFT code, free-projection AFQMC energy with its PBEsol orbitals, 2 runs (6 atoms, 1 k-point, 32 correlated electrons): 98 s (104 orbitals, statistical error of 1.3 meV per atom) and 4.8 min (192 orbitals, statistical error of 1.4 meV per atom) on 16 vCPUs (AMD EPYC)."]}}